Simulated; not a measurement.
{"material": "amorphous Zr₀.₆Tm₀.₄O₁.₈ on 4H-SiC", "family": "amorphous insulators on GaN and silicon carbide", "design": {"channel": "4H-SiC", "host": "Zr", "guest": "Tm", "share": 0.4, "nitrogen": 0}, "what": "one periodic stack of partly crystallised Zr₀.₆Tm₀.₄O₁.₈ and 4H-SiC(0001), with two interfaces", "formula": "Tm14Zr21C120H24O75Si120", "method": "Quenched from the melt with the learned potential PET-MAD, and partly relaxed in r²SCAN (our DFT code) with the channel's inner planes held. The barriers use this stack's line-up, HSE06 edges for the channel, and dielectric-dependent PBE0 edges for the vibrating glass. The channel is two mirrored halves, whose backs are capped with hydrogen and face each other across a gap.", "check_against_measurements": {"summary": "Barriers for holes were compared with 18 photoemission values from three groups, mostly of simple oxides on GaN. A change of insulator within one group's values was 0.63 eV off, against 1.03 eV for predicting no change, but among the metal oxides alone it was hardly better than predicting no change. Barriers for electrons failed the same check (1.6 eV off, no better than no change), and oxynitrides, the interface's own dipole and the other properties are unchecked.", "properties": {"barrier for holes": {"bar": "missed, with an error in a change of 0.63 eV, where 0.5 was allowed and predicting no change gives 1.03", "least_change_taken_as_resolved": "0.65 eV"}}, "failed": {"barrier for electrons": "an error in a change of 1.63 eV, against a bar of 0.50 and 1.60 for predicting no change"}}, "known_limit": "Against 12 measured cases on GaN and SiC, ten of this method's conduction edges were within about 0.8 eV, as often high as low. MgO's was about 3 eV too low, and that of an oxide of Al and Ti 1.5 eV too high. So a change in the barrier for electrons between insulators was no better than predicting none. Where our DFT code holds a lanthanide's 4f shell in the core, it uses pslibrary's PAW files with an added f projector. That projector was set by agreement with VASP, so a repeat in VASP isn't wholly independent.", "caveats": ["The learned potential treated Tm as Lu. DFT has Tm with its 4f shell in the core, so the edges leave out any 4f levels.", "By our own rule, a cell is partly crystallised if its cations' strongest Bragg peak is over half a perfect crystal's. Glassy ones have 0.15 to 0.4 of it, and some lie between.", "The hybrid's gaps of these glasses can miss those of real films by about 2 eV either way. Silica's is 9.9 eV against a measured 8.9 (Afanas'ev and Stesmans, 2000), and MgO's barriers on GaN are 2.3 eV for holes and 0.1 for electrons, against a measured 1.2 and 2.8 (Supardan and colleagues, 2019)."], "quench_ps": 13.8, "partly_crystallised": true, "strongest_bragg_peak_of_the_cations": 0.664, "barriers_ev": {"electrons": 0.701, "holes": 2.099}, "r2scan_gap_at_one_k_point_ev": 2.711, "largest_force_left_ev_angstrom": 0.075, "structure_from_learned_potential": {"lattice_angstrom": [[9.228, 5.328, 0.0], [-9.228, 5.328, 0.0], [0.0, 0.0, 44.294]], "sites_fractional": [["Si", 0.9964, 0.5018, 0.6188], ["Si", 0.1668, 0.8345, 0.619], ["Si", 0.0019, 0.0032, 0.6193], ["Si", 0.1653, 0.3355, 0.6193], ["Si", 0.3334, 0.6678, 0.6185], ["Si", 0.3301, 0.1719, 0.6183], ["Si", 0.501, 0.5027, 0.6193], ["Si", 0.665, 0.8334, 0.6199], ["Si", 0.4994, 0.0003, 0.6195], ["Si", 0.6561, 0.3293, 0.6184], ["Si", 0.8348, 0.6712, 0.6188], ["Si", 0.831, 0.1719, 0.62], ["C", 0.1655, 0.6673, 0.6048], ["C", 0.3333, 0.0033, 0.6055], ["C", 0.1637, 0.1692, 0.6045], ["C", 0.3329, 0.5006, 0.6051], ["C", 0.5002, 0.8345, 0.6049], ["C", 0.4962, 0.3357, 0.6038], ["C", 0.6672, 0.6696, 0.6049], ["C", 0.8326, 0.0026, 0.6065], ["C", 0.6646, 0.1669, 0.6046], ["C", 0.8284, 0.4997, 0.6054], ["C", 0.0011, 0.8366, 0.6047], ["C", 0.9987, 0.3354, 0.6052], ["Si", 0.1664, 0.6667, 0.562], ["Si", 0.3335, 0.0006, 0.5623], ["Si", 0.166, 0.1671, 0.5618], ["Si", 0.3332, 0.4998, 0.5621], ["Si", 0.5003, 0.8336, 0.5621], ["Si", 0.4993, 0.3338, 0.5616], ["Si", 0.6667, 0.6673, 0.5621], ["Si", 0.833, 0.0004, 0.5626], ["Si", 0.6663, 0.1665, 0.562], ["Si", 0.8322, 0.4998, 0.5622], ["Si", 0.0002, 0.834, 0.5619], ["Si", 0.9997, 0.3335, 0.5622], ["C", 0.1667, 0.5, 0.5478], ["C", 0.3333, 0.8333, 0.5478], ["C", 0.1667, 1.0, 0.5478], ["C", 0.3333, 0.3333, 0.5478], ["C", 0.5, 0.6667, 0.5478], ["C", 0.5, 0.1667, 0.5478], ["C", 0.6667, 0.5, 0.5478], ["C", 0.8333, 0.8333, 0.5478], ["C", 0.6667, 1.0, 0.5478], ["C", 0.8333, 0.3333, 0.5478], ["C", 0.0, 0.6667, 0.5478], ["C", 0.0, 0.1667, 0.5478], ["Si", 0.1667, 0.5, 0.505], ["Si", 0.3333, 0.8333, 0.505], ["Si", 0.1667, 1.0, 0.505], ["Si", 0.3333, 0.3333, 0.505], ["Si", 0.5, 0.6667, 0.505], ["Si", 0.5, 0.1667, 0.505], ["Si", 0.6667, 0.5, 0.505], ["Si", 0.8333, 0.8333, 0.505], ["Si", 0.6667, 1.0, 0.505], ["Si", 0.8333, 0.3333, 0.505], ["Si", 0.0, 0.6667, 0.505], ["Si", 0.0, 0.1667, 0.505], ["C", 0.1667, 0.6667, 0.4908], ["C", 0.3333, 0.0, 0.4908], ["C", 0.1667, 0.1667, 0.4908], ["C", 0.3333, 0.5, 0.4908], ["C", 0.5, 0.8333, 0.4908], ["C", 0.5, 0.3333, 0.4908], ["C", 0.6667, 0.6667, 0.4908], ["C", 0.8333, 0.0, 0.4908], ["C", 0.6667, 0.1667, 0.4908], ["C", 0.8333, 0.5, 0.4908], ["C", 0.0, 0.8333, 0.4908], ["C", 0.0, 0.3333, 0.4908], ["Si", 0.1667, 0.6667, 0.4481], ["Si", 0.3333, 0.0, 0.4481], ["Si", 0.1667, 0.1667, 0.4481], ["Si", 0.3333, 0.5, 0.4481], ["Si", 0.5, 0.8333, 0.4481], ["Si", 0.5, 0.3333, 0.4481], ["Si", 0.6667, 0.6667, 0.4481], ["Si", 0.8333, 0.0, 0.4481], ["Si", 0.6667, 0.1667, 0.4481], ["Si", 0.8333, 0.5, 0.4481], ["Si", 0.0, 0.8333, 0.4481], ["Si", 0.0, 0.3333, 0.4481], ["C", 1.0, 0.5, 0.4341], ["C", 0.1667, 0.8333, 0.4341], ["C", 0.0, 0.0, 0.4341], ["C", 0.1667, 0.3333, 0.4341], ["C", 0.3333, 0.6667, 0.4341], ["C", 0.3333, 0.1667, 0.4341], ["C", 0.5, 0.5, 0.4341], ["C", 0.6667, 0.8333, 0.4341], ["C", 0.5, 1.0, 0.4341], ["C", 0.6667, 0.3333, 0.4341], ["C", 0.8333, 0.6667, 0.4341], ["C", 0.8333, 0.1667, 0.4341], ["Si", 1.0, 0.5, 0.3913], ["Si", 0.1667, 0.8333, 0.3913], ["Si", 0.0, 0.0, 0.3913], ["Si", 0.1667, 0.3333, 0.3913], ["Si", 0.3333, 0.6667, 0.3913], ["Si", 0.3333, 0.1667, 0.3913], ["Si", 0.5, 0.5, 0.3913], ["Si", 0.6667, 0.8333, 0.3913], ["Si", 0.5, 1.0, 0.3913], ["Si", 0.6667, 0.3333, 0.3913], ["Si", 0.8333, 0.6667, 0.3913], ["Si", 0.8333, 0.1667, 0.3913], ["C", 0.1667, 0.6667, 0.3771], ["C", 0.3333, 0.0, 0.3771], ["C", 0.1667, 0.1667, 0.3771], ["C", 0.3333, 0.5, 0.3771], ["C", 0.5, 0.8333, 0.3771], ["C", 0.5, 0.3333, 0.3771], ["C", 0.6667, 0.6667, 0.3771], ["C", 0.8333, 0.0, 0.3771], ["C", 0.6667, 0.1667, 0.3771], ["C", 0.8333, 0.5, 0.3771], ["C", 0.0, 0.8333, 0.3771], ["C", 0.0, 0.3333, 0.3771], ["H", 0.1667, 0.6667, 0.3529], ["H", 0.3333, 0.0, 0.3529], ["H", 0.1667, 0.1667, 0.3529], ["H", 0.3333, 0.5, 0.3529], ["H", 0.5, 0.8333, 0.3529], ["H", 0.5, 0.3333, 0.3529], ["H", 0.6667, 0.6667, 0.3529], ["H", 0.8333, 0.0, 0.3529], ["H", 0.6667, 0.1667, 0.3529], ["H", 0.8333, 0.5, 0.3529], ["H", 0.0, 0.8333, 0.3529], ["H", 0.0, 0.3333, 0.3529], ["Si", 0.0008, 0.5021, 0.9994], ["Si", 0.171, 0.838, 0.0007], ["Si", 0.0014, 0.0022, 0.0001], ["Si", 0.1658, 0.3385, 0.0007], ["Si", 0.3365, 0.6705, 0.0001], ["Si", 0.3352, 0.1707, 0.999], ["Si", 0.5002, 0.5056, 0.9982], ["Si", 0.6709, 0.8369, 0.0002], ["Si", 0.504, 0.0024, 0.0014], ["Si", 0.6694, 0.3345, 0.9997], ["Si", 0.8364, 0.6683, 0.0002], ["Si", 0.8354, 0.1701, 0.0008], ["C", 0.168, 0.6689, 0.0134], ["C", 0.3361, 0.0045, 0.0142], ["C", 0.1684, 0.1697, 0.0135], ["C", 0.3354, 0.5037, 0.0143], ["C", 0.5031, 0.835, 0.0145], ["C", 0.5017, 0.3377, 0.0124], ["C", 0.6683, 0.6682, 0.0134], ["C", 0.836, 0.0032, 0.0143], ["C", 0.6688, 0.1689, 0.0148], ["C", 0.8351, 0.5015, 0.014], ["C", 0.0029, 0.8363, 0.0143], ["C", 0.9995, 0.337, 0.0147], ["Si", 0.1666, 0.6667, 0.0567], ["Si", 0.3336, 0.001, 0.0569], ["Si", 0.1671, 0.1671, 0.0565], ["Si", 0.3341, 0.5008, 0.0568], ["Si", 0.5005, 0.8333, 0.057], ["Si", 0.5001, 0.3343, 0.0561], ["Si", 0.6665, 0.6665, 0.0565], ["Si", 0.8338, 0.0005, 0.0569], ["Si", 0.6672, 0.1672, 0.0571], ["Si", 0.8337, 0.5001, 0.0567], ["Si", 0.0005, 0.8339, 0.0569], ["Si", 0.9997, 0.3342, 0.0571], ["C", 0.1667, 0.5, 0.0709], ["C", 0.3333, 0.8333, 0.0709], ["C", 0.1667, 1.0, 0.0709], ["C", 0.3333, 0.3333, 0.0709], ["C", 0.5, 0.6667, 0.0709], ["C", 0.5, 0.1667, 0.0709], ["C", 0.6667, 0.5, 0.0709], ["C", 0.8333, 0.8333, 0.0709], ["C", 0.6667, 1.0, 0.0709], ["C", 0.8333, 0.3333, 0.0709], ["C", 0.0, 0.6667, 0.0709], ["C", 0.0, 0.1667, 0.0709], ["Si", 0.1667, 0.5, 0.1137], ["Si", 0.3333, 0.8333, 0.1137], ["Si", 0.1667, 1.0, 0.1137], ["Si", 0.3333, 0.3333, 0.1137], ["Si", 0.5, 0.6667, 0.1137], ["Si", 0.5, 0.1667, 0.1137], ["Si", 0.6667, 0.5, 0.1137], ["Si", 0.8333, 0.8333, 0.1137], ["Si", 0.6667, 1.0, 0.1137], ["Si", 0.8333, 0.3333, 0.1137], ["Si", 0.0, 0.6667, 0.1137], ["Si", 0.0, 0.1667, 0.1137], ["C", 0.1667, 0.6667, 0.1279], ["C", 0.3333, 0.0, 0.1279], ["C", 0.1667, 0.1667, 0.1279], ["C", 0.3333, 0.5, 0.1279], ["C", 0.5, 0.8333, 0.1279], ["C", 0.5, 0.3333, 0.1279], ["C", 0.6667, 0.6667, 0.1279], ["C", 0.8333, 0.0, 0.1279], ["C", 0.6667, 0.1667, 0.1279], ["C", 0.8333, 0.5, 0.1279], ["C", 0.0, 0.8333, 0.1279], ["C", 0.0, 0.3333, 0.1279], ["Si", 0.1667, 0.6667, 0.1705], ["Si", 0.3333, 0.0, 0.1705], ["Si", 0.1667, 0.1667, 0.1705], ["Si", 0.3333, 0.5, 0.1705], ["Si", 0.5, 0.8333, 0.1705], ["Si", 0.5, 0.3333, 0.1705], ["Si", 0.6667, 0.6667, 0.1705], ["Si", 0.8333, 0.0, 0.1705], ["Si", 0.6667, 0.1667, 0.1705], ["Si", 0.8333, 0.5, 0.1705], ["Si", 0.0, 0.8333, 0.1705], ["Si", 0.0, 0.3333, 0.1705], ["C", 1.0, 0.5, 0.1846], ["C", 0.1667, 0.8333, 0.1846], ["C", 0.0, 0.0, 0.1846], ["C", 0.1667, 0.3333, 0.1846], ["C", 0.3333, 0.6667, 0.1846], ["C", 0.3333, 0.1667, 0.1846], ["C", 0.5, 0.5, 0.1846], ["C", 0.6667, 0.8333, 0.1846], ["C", 0.5, 1.0, 0.1846], ["C", 0.6667, 0.3333, 0.1846], ["C", 0.8333, 0.6667, 0.1846], ["C", 0.8333, 0.1667, 0.1846], ["Si", 1.0, 0.5, 0.2274], ["Si", 0.1667, 0.8333, 0.2274], ["Si", 0.0, 0.0, 0.2274], ["Si", 0.1667, 0.3333, 0.2274], ["Si", 0.3333, 0.6667, 0.2274], ["Si", 0.3333, 0.1667, 0.2274], ["Si", 0.5, 0.5, 0.2274], ["Si", 0.6667, 0.8333, 0.2274], ["Si", 0.5, 1.0, 0.2274], ["Si", 0.6667, 0.3333, 0.2274], ["Si", 0.8333, 0.6667, 0.2274], ["Si", 0.8333, 0.1667, 0.2274], ["C", 0.1667, 0.6667, 0.2416], ["C", 0.3333, 0.0, 0.2416], ["C", 0.1667, 0.1667, 0.2416], ["C", 0.3333, 0.5, 0.2416], ["C", 0.5, 0.8333, 0.2416], ["C", 0.5, 0.3333, 0.2416], ["C", 0.6667, 0.6667, 0.2416], ["C", 0.8333, 0.0, 0.2416], ["C", 0.6667, 0.1667, 0.2416], ["C", 0.8333, 0.5, 0.2416], ["C", 0.0, 0.8333, 0.2416], ["C", 0.0, 0.3333, 0.2416], ["H", 0.1667, 0.6667, 0.2658], ["H", 0.3333, 0.0, 0.2658], ["H", 0.1667, 0.1667, 0.2658], ["H", 0.3333, 0.5, 0.2658], ["H", 0.5, 0.8333, 0.2658], ["H", 0.5, 0.3333, 0.2658], ["H", 0.6667, 0.6667, 0.2658], ["H", 0.8333, 0.0, 0.2658], ["H", 0.6667, 0.1667, 0.2658], ["H", 0.8333, 0.5, 0.2658], ["H", 0.0, 0.8333, 0.2658], ["H", 0.0, 0.3333, 0.2658], ["Zr", 0.3742, 0.0219, 0.9355], ["O", 0.5022, 0.4878, 0.8373], ["O", 0.628, 0.3071, 0.6549], ["O", 0.8445, 0.6863, 0.656], ["Zr", 0.5201, 0.6919, 0.9308], ["O", 0.5159, 0.5114, 0.6561], ["O", 0.6045, 0.6182, 0.8987], ["O", 0.013, 0.144, 0.716], ["Zr", 0.8555, 0.0342, 0.9319], ["Zr", 0.0354, 0.8497, 0.6874], ["Zr", 0.3649, 0.0371, 0.8079], ["O", 0.607, 0.843, 0.8547], ["O", 0.3927, 0.0683, 0.7601], ["Tm", 0.9103, 0.5384, 0.8666], ["Tm", 0.7982, 0.3567, 0.685], ["O", 0.1453, 0.6003, 0.7605], ["O", 0.1986, 0.0337, 0.7032], ["O", 0.6963, 0.9805, 0.7218], ["Zr", 0.6704, 0.6194, 0.6876], ["O", 0.2973, 0.6854, 0.7143], ["O", 0.5494, 0.6643, 0.7182], ["O", 0.6764, 0.8408, 0.9631], ["O", 0.3168, 0.541, 0.9141], ["O", 0.5004, 0.0999, 0.9005], ["Tm", 0.1616, 0.5173, 0.6846], ["O", 0.6831, 0.3298, 0.9632], ["O", 0.3298, 0.8144, 0.9113], ["O", 0.3732, 0.2879, 0.8905], ["O", 0.7413, 0.4288, 0.9015], ["O", 0.5025, 0.0036, 0.9647], ["O", 0.0017, 0.501, 0.9613], ["O", 0.8958, 0.5265, 0.7976], ["Zr", 0.1588, 0.1215, 0.8732], ["O", 0.8279, 0.1807, 0.6575], ["O", 0.0116, 0.4387, 0.9018], ["O", 0.347, 0.2203, 0.7994], ["O", 0.4974, 0.9939, 0.6566], ["O", 0.4899, 0.5171, 0.9606], ["O", 0.8025, 0.6773, 0.7621], ["Zr", 0.6016, 0.0696, 0.749], ["Zr", 0.4647, 0.2944, 0.7575], ["Tm", 0.3479, 0.5751, 0.7505], ["Tm", 0.7161, 0.8068, 0.7494], ["O", 0.174, 0.2877, 0.8477], ["O", 0.5754, 0.0789, 0.7988], ["O", 0.3236, 0.1862, 0.655], ["Zr", 0.7644, 0.8134, 0.8703], ["O", 0.4227, 0.9353, 0.8468], ["O", 0.1625, 0.3591, 0.7783], ["O", 0.3358, 0.6676, 0.6554], ["Zr", 0.0002, 0.815, 0.9351], ["O", 0.8404, 0.8251, 0.7053], ["O", 0.2273, 0.0147, 0.846], ["Tm", 0.8987, 0.5591, 0.7478], ["O", 0.1791, 0.8474, 0.9629], ["O", 0.0445, 0.6937, 0.907], ["O", 0.751, 0.153, 0.8471], ["Zr", 0.241, 0.8635, 0.8738], ["O", 0.9679, 0.4036, 0.8363], ["Tm", 0.6995, 0.5798, 0.8037], ["Zr", 0.2159, 0.2301, 0.6917], ["O", 0.4271, 0.9554, 0.7149], ["O", 0.8738, 0.8635, 0.9115], ["O", 0.222, 0.4027, 0.7176], ["O", 0.9373, 0.0187, 0.8621], ["O", 0.654, 0.8969, 0.9092], ["O", 0.9676, 0.4141, 0.7177], ["Zr", 0.572, 0.4349, 0.8746], ["O", 0.6639, 0.831, 0.6578], ["O", 0.4657, 0.4758, 0.7738], ["O", 0.7976, 0.1675, 0.9061], ["O", 0.1604, 0.83, 0.6559], ["O", 0.9929, 0.9933, 0.9628], ["Zr", 0.1752, 0.606, 0.9277], ["O", 0.9887, 0.4974, 0.656], ["O", 0.4099, 0.2982, 0.7135], ["O", 0.827, 0.2181, 0.769], ["Tm", 0.8399, 0.0169, 0.6843], ["O", 0.0106, 0.0092, 0.6571], ["Zr", 0.6085, 0.0183, 0.8765], ["O", 0.8387, 0.1719, 0.9634], ["Tm", 0.4458, 0.1292, 0.6869], ["O", 0.7998, 0.6618, 0.8522], ["O", 0.2391, 0.8371, 0.793], ["O", 0.3333, 0.6021, 0.8096], ["Tm", 0.1233, 0.5966, 0.8078], ["O", 0.1205, 0.6949, 0.8501], ["Tm", 0.513, 0.822, 0.8109], ["Zr", 0.8219, 0.3443, 0.931], ["O", 0.0672, 0.7534, 0.7241], ["O", 0.853, 0.6744, 0.9635], ["Tm", 0.287, 0.3318, 0.9323], ["O", 0.633, 0.2215, 0.7184], ["O", 0.1589, 0.3469, 0.9648], ["O", 0.6542, 0.3582, 0.776], ["O", 0.3369, 0.1709, 0.9611], ["Tm", 0.9653, 0.2541, 0.8685], ["Zr", 0.2629, 0.8196, 0.7447], ["Zr", 0.3153, 0.3965, 0.8125], ["O", 0.6827, 0.3787, 0.8417], ["Tm", 0.4855, 0.8233, 0.6886], ["O", 0.3405, 0.6777, 0.963], ["Zr", 0.7678, 0.2983, 0.8103], ["Zr", 0.0179, 0.2935, 0.7449], ["O", 0.0687, 0.1802, 0.91], ["O", 0.1668, 0.3388, 0.6571], ["O", 0.1879, 0.9824, 0.9069], ["O", 0.475, 0.8306, 0.7621], ["O", 0.6724, 0.775, 0.7976], ["O", 0.7566, 0.5147, 0.7076]]}, "structure_after_r2scan": {"lattice_angstrom": [[9.228, 5.328, 0.0], [-9.228, 5.328, 0.0], [0.0, 0.0, 44.294]], "sites_fractional": [["Si", 0.9955, 0.4985, 0.6187], ["Si", 0.1662, 0.8317, 0.6187], ["Si", 0.0018, 0.9998, 0.6191], ["Si", 0.1651, 0.332, 0.619], ["Si", 0.3319, 0.6645, 0.6182], ["Si", 0.3299, 0.1689, 0.6181], ["Si", 0.5009, 0.4999, 0.6189], ["Si", 0.6641, 0.8299, 0.6194], ["Si", 0.4988, 0.9966, 0.6192], ["Si", 0.655, 0.3257, 0.6182], ["Si", 0.8341, 0.6681, 0.6184], ["Si", 0.8308, 0.1683, 0.6195], ["C", 0.1644, 0.6646, 0.6046], ["C", 0.333, 0.0007, 0.6053], ["C", 0.1634, 0.1662, 0.6042], ["C", 0.3325, 0.498, 0.6049], ["C", 0.4991, 0.8311, 0.6047], ["C", 0.4958, 0.333, 0.6036], ["C", 0.6669, 0.6669, 0.6046], ["C", 0.8324, 0.9996, 0.6063], ["C", 0.6643, 0.1639, 0.6044], ["C", 0.8277, 0.4968, 0.6053], ["C", 0.0005, 0.8337, 0.6044], ["C", 0.9987, 0.3329, 0.605], ["Si", 0.1661, 0.6661, 0.562], ["Si", 0.3334, 0.0002, 0.5623], ["Si", 0.1659, 0.1666, 0.5618], ["Si", 0.3332, 0.4993, 0.5621], ["Si", 0.5001, 0.833, 0.562], ["Si", 0.4992, 0.3334, 0.5616], ["Si", 0.6666, 0.6667, 0.562], ["Si", 0.8331, 0.9999, 0.5626], ["Si", 0.6662, 0.166, 0.562], ["Si", 0.832, 0.4992, 0.5622], ["Si", 0.0001, 0.8336, 0.5619], ["Si", 0.9998, 0.3331, 0.5622], ["C", 0.1667, 0.5, 0.5478], ["C", 0.3333, 0.8333, 0.5478], ["C", 0.1667, 1.0, 0.5478], ["C", 0.3333, 0.3333, 0.5478], ["C", 0.5, 0.6667, 0.5478], ["C", 0.5, 0.1667, 0.5478], ["C", 0.6667, 0.5, 0.5478], ["C", 0.8333, 0.8333, 0.5478], ["C", 0.6667, 1.0, 0.5478], ["C", 0.8333, 0.3333, 0.5478], ["C", 0.0, 0.6667, 0.5478], ["C", 0.0, 0.1667, 0.5478], ["Si", 0.1667, 0.5, 0.505], ["Si", 0.3333, 0.8333, 0.505], ["Si", 0.1667, 1.0, 0.505], ["Si", 0.3333, 0.3333, 0.505], ["Si", 0.5, 0.6667, 0.505], ["Si", 0.5, 0.1667, 0.505], ["Si", 0.6667, 0.5, 0.505], ["Si", 0.8333, 0.8333, 0.505], ["Si", 0.6667, 1.0, 0.505], ["Si", 0.8333, 0.3333, 0.505], ["Si", 0.0, 0.6667, 0.505], ["Si", 0.0, 0.1667, 0.505], ["C", 0.1667, 0.6667, 0.4908], ["C", 0.3333, 0.0, 0.4908], ["C", 0.1667, 0.1667, 0.4908], ["C", 0.3333, 0.5, 0.4908], ["C", 0.5, 0.8333, 0.4908], ["C", 0.5, 0.3333, 0.4908], ["C", 0.6667, 0.6667, 0.4908], ["C", 0.8333, 0.0, 0.4908], ["C", 0.6667, 0.1667, 0.4908], ["C", 0.8333, 0.5, 0.4908], ["C", 0.0, 0.8333, 0.4908], ["C", 0.0, 0.3333, 0.4908], ["Si", 0.1667, 0.6667, 0.4481], ["Si", 0.3333, 0.0, 0.4481], ["Si", 0.1667, 0.1667, 0.4481], ["Si", 0.3333, 0.5, 0.4481], ["Si", 0.5, 0.8333, 0.4481], ["Si", 0.5, 0.3333, 0.4481], ["Si", 0.6667, 0.6667, 0.4481], ["Si", 0.8333, 0.0, 0.4481], ["Si", 0.6667, 0.1667, 0.4481], ["Si", 0.8333, 0.5, 0.4481], ["Si", 0.0, 0.8333, 0.4481], ["Si", 0.0, 0.3333, 0.4481], ["C", 1.0, 0.5, 0.4341], ["C", 0.1667, 0.8333, 0.4341], ["C", 0.0, 0.0, 0.4341], ["C", 0.1667, 0.3333, 0.4341], ["C", 0.3333, 0.6667, 0.4341], ["C", 0.3333, 0.1667, 0.4341], ["C", 0.5, 0.5, 0.4341], ["C", 0.6667, 0.8333, 0.4341], ["C", 0.5, 1.0, 0.4341], ["C", 0.6667, 0.3333, 0.4341], ["C", 0.8333, 0.6667, 0.4341], ["C", 0.8333, 0.1667, 0.4341], ["Si", 1.0, 0.5, 0.3913], ["Si", 0.1667, 0.8333, 0.3913], ["Si", 0.0, 0.0, 0.3913], ["Si", 0.1667, 0.3333, 0.3913], ["Si", 0.3333, 0.6667, 0.3913], ["Si", 0.3333, 0.1667, 0.3913], ["Si", 0.5, 0.5, 0.3913], ["Si", 0.6667, 0.8333, 0.3913], ["Si", 0.5, 1.0, 0.3913], ["Si", 0.6667, 0.3333, 0.3913], ["Si", 0.8333, 0.6667, 0.3913], ["Si", 0.8333, 0.1667, 0.3913], ["C", 0.1667, 0.6667, 0.3771], ["C", 0.3333, 0.0, 0.3771], ["C", 0.1667, 0.1667, 0.3771], ["C", 0.3333, 0.5, 0.3771], ["C", 0.5, 0.8333, 0.3771], ["C", 0.5, 0.3333, 0.3771], ["C", 0.6667, 0.6667, 0.3771], ["C", 0.8333, 0.0, 0.3771], ["C", 0.6667, 0.1667, 0.3771], ["C", 0.8333, 0.5, 0.3771], ["C", 0.0, 0.8333, 0.3771], ["C", 0.0, 0.3333, 0.3771], ["H", 0.1667, 0.6667, 0.3529], ["H", 0.3333, 0.0, 0.3529], ["H", 0.1667, 0.1667, 0.3529], ["H", 0.3333, 0.5, 0.3529], ["H", 0.5, 0.8333, 0.3529], ["H", 0.5, 0.3333, 0.3529], ["H", 0.6667, 0.6667, 0.3529], ["H", 0.8333, 0.0, 0.3529], ["H", 0.6667, 0.1667, 0.3529], ["H", 0.8333, 0.5, 0.3529], ["H", 0.0, 0.8333, 0.3529], ["H", 0.0, 0.3333, 0.3529], ["Si", 0.9994, 0.4988, 0.9994], ["Si", 0.1702, 0.8348, 0.0006], ["Si", 0.0006, 0.9988, 0.9999], ["Si", 0.1647, 0.3358, 0.0003], ["Si", 0.3357, 0.667, 0.0], ["Si", 0.3346, 0.1673, 0.9989], ["Si", 0.4991, 0.5014, 0.9985], ["Si", 0.6695, 0.8337, 0.0002], ["Si", 0.5034, 0.9998, 0.0011], ["Si", 0.669, 0.3318, 0.9995], ["Si", 0.8347, 0.6648, 0.0002], ["Si", 0.8346, 0.1668, 0.0007], ["C", 0.1673, 0.6661, 0.0133], ["C", 0.3355, 0.0017, 0.0141], ["C", 0.1676, 0.1672, 0.0132], ["C", 0.3343, 0.5006, 0.0143], ["C", 0.5021, 0.8327, 0.0143], ["C", 0.5013, 0.3345, 0.0124], ["C", 0.6674, 0.6655, 0.0134], ["C", 0.8351, 0.0002, 0.0142], ["C", 0.6682, 0.1663, 0.0147], ["C", 0.8341, 0.4988, 0.014], ["C", 0.0021, 0.8333, 0.0141], ["C", 0.9988, 0.3341, 0.0146], ["Si", 0.1664, 0.6661, 0.0566], ["Si", 0.3335, 0.0006, 0.0568], ["Si", 0.1669, 0.1666, 0.0564], ["Si", 0.3338, 0.5002, 0.0567], ["Si", 0.5004, 0.8329, 0.0569], ["Si", 0.5001, 0.3337, 0.0561], ["Si", 0.6663, 0.666, 0.0565], ["Si", 0.8336, 0.0, 0.0569], ["Si", 0.6671, 0.1667, 0.057], ["Si", 0.8335, 0.4995, 0.0567], ["Si", 0.0004, 0.8334, 0.0568], ["Si", 0.9995, 0.3336, 0.057], ["C", 0.1667, 0.5, 0.0709], ["C", 0.3333, 0.8333, 0.0709], ["C", 0.1667, 1.0, 0.0709], ["C", 0.3333, 0.3333, 0.0709], ["C", 0.5, 0.6667, 0.0709], ["C", 0.5, 0.1667, 0.0709], ["C", 0.6667, 0.5, 0.0709], ["C", 0.8333, 0.8333, 0.0709], ["C", 0.6667, 1.0, 0.0709], ["C", 0.8333, 0.3333, 0.0709], ["C", 0.0, 0.6667, 0.0709], ["C", 0.0, 0.1667, 0.0709], ["Si", 0.1667, 0.5, 0.1137], ["Si", 0.3333, 0.8333, 0.1137], ["Si", 0.1667, 1.0, 0.1137], ["Si", 0.3333, 0.3333, 0.1137], ["Si", 0.5, 0.6667, 0.1137], ["Si", 0.5, 0.1667, 0.1137], ["Si", 0.6667, 0.5, 0.1137], ["Si", 0.8333, 0.8333, 0.1137], ["Si", 0.6667, 1.0, 0.1137], ["Si", 0.8333, 0.3333, 0.1137], ["Si", 0.0, 0.6667, 0.1137], ["Si", 0.0, 0.1667, 0.1137], ["C", 0.1667, 0.6667, 0.1279], ["C", 0.3333, 0.0, 0.1279], ["C", 0.1667, 0.1667, 0.1279], ["C", 0.3333, 0.5, 0.1279], ["C", 0.5, 0.8333, 0.1279], ["C", 0.5, 0.3333, 0.1279], ["C", 0.6667, 0.6667, 0.1279], ["C", 0.8333, 0.0, 0.1279], ["C", 0.6667, 0.1667, 0.1279], ["C", 0.8333, 0.5, 0.1279], ["C", 0.0, 0.8333, 0.1279], ["C", 0.0, 0.3333, 0.1279], ["Si", 0.1667, 0.6667, 0.1705], ["Si", 0.3333, 0.0, 0.1705], ["Si", 0.1667, 0.1667, 0.1705], ["Si", 0.3333, 0.5, 0.1705], ["Si", 0.5, 0.8333, 0.1705], ["Si", 0.5, 0.3333, 0.1705], ["Si", 0.6667, 0.6667, 0.1705], ["Si", 0.8333, 0.0, 0.1705], ["Si", 0.6667, 0.1667, 0.1705], ["Si", 0.8333, 0.5, 0.1705], ["Si", 0.0, 0.8333, 0.1705], ["Si", 0.0, 0.3333, 0.1705], ["C", 1.0, 0.5, 0.1846], ["C", 0.1667, 0.8333, 0.1846], ["C", 0.0, 0.0, 0.1846], ["C", 0.1667, 0.3333, 0.1846], ["C", 0.3333, 0.6667, 0.1846], ["C", 0.3333, 0.1667, 0.1846], ["C", 0.5, 0.5, 0.1846], ["C", 0.6667, 0.8333, 0.1846], ["C", 0.5, 1.0, 0.1846], ["C", 0.6667, 0.3333, 0.1846], ["C", 0.8333, 0.6667, 0.1846], ["C", 0.8333, 0.1667, 0.1846], ["Si", 1.0, 0.5, 0.2274], ["Si", 0.1667, 0.8333, 0.2274], ["Si", 0.0, 0.0, 0.2274], ["Si", 0.1667, 0.3333, 0.2274], ["Si", 0.3333, 0.6667, 0.2274], ["Si", 0.3333, 0.1667, 0.2274], ["Si", 0.5, 0.5, 0.2274], ["Si", 0.6667, 0.8333, 0.2274], ["Si", 0.5, 1.0, 0.2274], ["Si", 0.6667, 0.3333, 0.2274], ["Si", 0.8333, 0.6667, 0.2274], ["Si", 0.8333, 0.1667, 0.2274], ["C", 0.1667, 0.6667, 0.2416], ["C", 0.3333, 0.0, 0.2416], ["C", 0.1667, 0.1667, 0.2416], ["C", 0.3333, 0.5, 0.2416], ["C", 0.5, 0.8333, 0.2416], ["C", 0.5, 0.3333, 0.2416], ["C", 0.6667, 0.6667, 0.2416], ["C", 0.8333, 0.0, 0.2416], ["C", 0.6667, 0.1667, 0.2416], ["C", 0.8333, 0.5, 0.2416], ["C", 0.0, 0.8333, 0.2416], ["C", 0.0, 0.3333, 0.2416], ["H", 0.1667, 0.6667, 0.2658], ["H", 0.3333, 0.0, 0.2658], ["H", 0.1667, 0.1667, 0.2658], ["H", 0.3333, 0.5, 0.2658], ["H", 0.5, 0.8333, 0.2658], ["H", 0.5, 0.3333, 0.2658], ["H", 0.6667, 0.6667, 0.2658], ["H", 0.8333, 0.0, 0.2658], ["H", 0.6667, 0.1667, 0.2658], ["H", 0.8333, 0.5, 0.2658], ["H", 0.0, 0.8333, 0.2658], ["H", 0.0, 0.3333, 0.2658], ["Zr", 0.3706, 0.0126, 0.9355], ["O", 0.4994, 0.4697, 0.8371], ["O", 0.6259, 0.3006, 0.6545], ["O", 0.8439, 0.6828, 0.6555], ["Zr", 0.5179, 0.6791, 0.9313], ["O", 0.5171, 0.5073, 0.6557], ["O", 0.6, 0.604, 0.8987], ["O", 0.0103, 0.1347, 0.7158], ["Zr", 0.8492, 0.0198, 0.9326], ["Zr", 0.034, 0.8382, 0.6875], ["Zr", 0.3626, 0.021, 0.808], ["O", 0.6115, 0.8336, 0.8538], ["O", 0.3902, 0.052, 0.7602], ["Tm", 0.9085, 0.525, 0.8666], ["Tm", 0.7957, 0.3427, 0.6843], ["O", 0.1413, 0.581, 0.7601], ["O", 0.1953, 0.0243, 0.7028], ["O", 0.6921, 0.9688, 0.7207], ["Zr", 0.6705, 0.6087, 0.6873], ["O", 0.2985, 0.6729, 0.7144], ["O", 0.5499, 0.6532, 0.7179], ["O", 0.6747, 0.8357, 0.9629], ["O", 0.316, 0.5302, 0.914], ["O", 0.489, 0.0789, 0.8991], ["Tm", 0.1601, 0.507, 0.6843], ["O", 0.6817, 0.3247, 0.963], ["O", 0.3247, 0.8001, 0.9119], ["O", 0.3711, 0.275, 0.8906], ["O", 0.7378, 0.4103, 0.9012], ["O", 0.5029, 0.0008, 0.9643], ["O", 0.9989, 0.4955, 0.9613], ["O", 0.8935, 0.5129, 0.7973], ["Zr", 0.157, 0.1065, 0.8734], ["O", 0.828, 0.1741, 0.6569], ["O", 0.0086, 0.4244, 0.9021], ["O", 0.3431, 0.2028, 0.7988], ["O", 0.4971, 0.987, 0.6561], ["O", 0.4877, 0.5081, 0.9609], ["O", 0.7988, 0.6608, 0.7611], ["Zr", 0.6003, 0.0579, 0.7486], ["Zr", 0.4626, 0.2781, 0.7572], ["Tm", 0.3505, 0.5614, 0.7507], ["Tm", 0.717, 0.7961, 0.7491], ["O", 0.1703, 0.2704, 0.8473], ["O", 0.574, 0.0631, 0.7986], ["O", 0.3226, 0.18, 0.6548], ["Zr", 0.7623, 0.7987, 0.8709], ["O", 0.4206, 0.9177, 0.8467], ["O", 0.1642, 0.3407, 0.7779], ["O", 0.3317, 0.6612, 0.6551], ["Zr", 0.9975, 0.8026, 0.9354], ["O", 0.8398, 0.8166, 0.7048], ["O", 0.2246, 0.9989, 0.846], ["Tm", 0.8994, 0.5449, 0.7474], ["O", 0.1783, 0.8423, 0.9628], ["O", 0.0404, 0.6801, 0.9072], ["O", 0.7496, 0.1381, 0.8469], ["Zr", 0.2403, 0.8498, 0.8741], ["O", 0.9659, 0.39, 0.8364], ["Tm", 0.6954, 0.5631, 0.8029], ["Zr", 0.2135, 0.2202, 0.6914], ["O", 0.4223, 0.9427, 0.7145], ["O", 0.8721, 0.8527, 0.912], ["O", 0.2213, 0.3921, 0.7173], ["O", 0.9358, 0.002, 0.862], ["O", 0.6512, 0.8808, 0.9086], ["O", 0.9661, 0.4008, 0.7168], ["Zr", 0.5703, 0.421, 0.8747], ["O", 0.6629, 0.8259, 0.6572], ["O", 0.4679, 0.4604, 0.7738], ["O", 0.7937, 0.1526, 0.9062], ["O", 0.1607, 0.827, 0.6555], ["O", 0.9906, 0.9861, 0.9626], ["Zr", 0.1728, 0.592, 0.9282], ["O", 0.9869, 0.4914, 0.6558], ["O", 0.4073, 0.2848, 0.7135], ["O", 0.8264, 0.206, 0.7685], ["Tm", 0.8393, 0.0085, 0.6835], ["O", 0.0107, 0.0033, 0.6569], ["Zr", 0.6074, 0.0042, 0.8764], ["O", 0.8374, 0.1657, 0.9633], ["Tm", 0.4404, 0.1166, 0.6864], ["O", 0.7945, 0.6449, 0.8526], ["O", 0.2406, 0.8197, 0.793], ["O", 0.3319, 0.5848, 0.8081], ["Tm", 0.1215, 0.5804, 0.8079], ["O", 0.1188, 0.6826, 0.85], ["Tm", 0.5093, 0.8062, 0.8106], ["Zr", 0.8205, 0.3319, 0.9316], ["O", 0.0693, 0.7418, 0.7237], ["O", 0.8477, 0.6668, 0.9636], ["Tm", 0.2843, 0.32, 0.9325], ["O", 0.6292, 0.2088, 0.7179], ["O", 0.1572, 0.3439, 0.9642], ["O", 0.6523, 0.3411, 0.7755], ["O", 0.3353, 0.1648, 0.9609], ["Tm", 0.9644, 0.2396, 0.8687], ["Zr", 0.2635, 0.8046, 0.7447], ["Zr", 0.313, 0.3783, 0.8124], ["O", 0.6792, 0.3625, 0.8413], ["Tm", 0.4848, 0.8136, 0.6883], ["O", 0.34, 0.6707, 0.9629], ["Zr", 0.7649, 0.2831, 0.8104], ["Zr", 0.0192, 0.2844, 0.7449], ["O", 0.0673, 0.1688, 0.9097], ["O", 0.1658, 0.3317, 0.6567], ["O", 0.1846, 0.9685, 0.9068], ["O", 0.4753, 0.8167, 0.7615], ["O", 0.6682, 0.7577, 0.7967], ["O", 0.7606, 0.5058, 0.7063]]}, "definitions": "The barrier for holes is the channel's valence edge less the insulator's, and that for electrons is the insulator's conduction edge less the channel's. By our own rule, the glass's valence edge passes over one filled level for every 20 anions, which in oxides usually puts it 0.2 to 0.7 eV under the highest, and with nitrogen can put it further. Its conduction edge passes over up to as many empty levels that are spread over fewer than ten atoms.", "run_times": ["r²SCAN and HSE06 on the channel's crystal in our DFT code (8 atoms): 8 s on 16 vCPUs (Intel Xeon).", "melt, quench and vibrations of the glass with PET-MAD, 6 runs (98 atoms): 2,028 to 2,115 s each on 4 vCPUs (AMD EPYC).", "r²SCAN relaxation of the glass in our DFT code, 6 runs (98 atoms): 185 to 569 s each on 16 vCPUs (AMD EPYC, Intel Xeon).", "levels of the glass in our DFT code, once with HSE06 and twice with dielectric-dependent PBE0, 6 runs (98 atoms): 231 to 616 s each on 16 vCPUs (AMD EPYC, Intel Xeon).", "melt and quench of the insulator on the channel with PET-MAD, 10 runs (278 atoms): 1,113 to 1,383 s each on 16 vCPUs (AMD EPYC, Intel Xeon).", "r²SCAN relaxation of the stack in our DFT code, 10 runs (374 atoms): 397 to 728 s each on 16 vCPUs (Intel Xeon)."]}